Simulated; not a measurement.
{"formula": "K8Br4Cl3", "space_group": "C2/m", "property": "relaxed structure and formation energy", "method": {"name": "r²SCAN+rVV10", "program": "dft"}, "notes": ["A learned potential took the relaxation's first steps, and DFT finished it. No distortion of lower symmetry was looked for, except any that an order of spins or orbitals brings, so the crystal may be unstable against one.", "A label such as K1 counts that element's sites, in the structure's order.", "The formation energy is relative to bcc K, solid Br₂ and Cl₂ molecules.", "Our list of phases has no other structure of this formula, so none was compared.", "Its gap is called direct or indirect in the zone of the magnetic cell, which is twice as large as the crystal's primitive cell and folds its bands.", "r²SCAN+rVV10 can choose the wrong magnetic order, or give one to a crystal that really has none."], "values": {"formation_energy_eV_per_atom": -1.937, "energy_above_hull_meV_per_atom": 34, "cohesive_energy_eV_per_atom": 3.09, "band_gap_eV": 0.65, "gap_is_direct": false, "least_direct_gap_eV": 0.89, "density_g_per_cm3": 2.31, "volume_Å3_per_atom": 35.34, "magnetic_order": "antiferromagnetic", "kind_of_order_is_decided_in_this_method": true, "net_moment_μB_per_formula_unit": 0.0, "dimensions_of_bonding": 3, "is_polar": false, "nearest_neighbours_Å": {"K–Cl": 3.16, "K–Br": 3.21}, "neighbours": {"K1": "2 Cl at 3.21 Å and 3 Br (2 at 3.21 and 1 at 3.25 Å) [KCl₂Br₃ square pyramid]", "K2": "3 Cl (1 at 3.16 and 2 at 3.21 Å) and 3 Br (2 at 3.21 and 1 at 3.26 Å) [KCl₃Br₃ octahedron]", "K3": "3 Cl (1 at 3.16 and 2 at 3.21 Å) and 2 Br at 3.25 and 3.26 Å [KCl₃Br₂ square pyramid]", "K4": "1 Cl at 3.16 Å and 4 Br (2 at 3.21, 1 at 3.25 and 1 at 3.27 Å) [KClBr₄ square pyramid]", "Br1 and Br2": "6 K at 3.25 to 3.27 Å", "Br3": "6 K at 3.21 Å", "Cl1": "6 K at 3.16 Å", "Cl2": "6 K at 3.21 Å"}, "lowest_mixture_of_other_formulas": [{"formula": "KBr", "space_group": "Fm-3m", "share_of_atoms": 0.533, "formation_energy_eV_per_atom": -1.979, "structure_is_from": "the Materials Project"}, {"formula": "KCl", "space_group": "Fm-3m", "share_of_atoms": 0.4, "formation_energy_eV_per_atom": -2.288, "structure_is_from": "the Materials Project"}, {"formula": "K", "share_of_atoms": 0.067}], "energy_above_that_mixture_meV_per_atom": 34}, "structure": {"cell": {"a": 12.85, "b": 12.847, "c": 9.084, "beta": 135.01}, "sites": [["K", "4g", 0, 0.2526, 0], ["K", "4h", 0, 0.2459, 0.5], ["K", "4i", 0.2486, 0, 0.5052], ["K", "4i", 0.2482, 0, 0.9913], ["Br", "2a", 0, 0, 0], ["Br", "2d", 0, 0.5, 0.5], ["Br", "4e", 0.25, 0.25, 0], ["Cl", "2c", 0, 0, 0.5], ["Cl", "4f", 0.25, 0.25, 0.5]], "relaxed_in": "r²SCAN+rVV10", "before_relaxation": {"source": "a calculated one from the Alexandria database", "space_group": "C2/m", "cell": {"a": 13.157, "b": 13.161, "c": 9.299, "beta": 134.97}, "sites": [["K", "4g", 0, 0.2507, 0], ["K", "4h", 0, 0.2461, 0.5], ["K", "4i", 0.2472, 0, 0.5021], ["K", "4i", 0.2468, 0, 0.9915], ["Br", "2a", 0, 0, 0], ["Br", "2d", 0, 0.5, 0.5], ["Br", "4e", 0.25, 0.25, 0], ["Cl", "2c", 0, 0, 0.5], ["Cl", "4f", 0.25, 0.25, 0.5]]}}, "notes_on_the_results": {"notes": ["The hull is built from a list of measured and predicted phases of these elements, in the same method. Most of those were relaxed by a learned potential and then loosely by DFT, which in a few left the potential's cell as it was. Unlike the crystal, the competing phases and elements weren't searched for opposed orders of spins that no one atom holds, which could lower some of them.", "The relaxed crystal is itself among the listed phases, one from Alexandria.", "Each spin is spread over several atoms or lies between them. The spin density's absolute value adds up to 0.95 μB per formula unit, and the moments within atomic spheres, without their signs, to 0.11. The state that counts as parallel spins has a net moment of 1.00 μB per formula unit."], "on_the_method": {"known_error": "On compounds with a large volume per atom in our tests, it missed measured formation enthalpies by 0.06 eV per atom and volumes by 1.7% on average. Its competing phases and elements may have used any of our builds. Put on one zero, their energies agreed within 0.13 meV per atom in nine of ten, but about one magnetic run in fifty ended in another state."}}, "run_times": {"relaxation_and_ground_state": ["The learned potential PET-MAD, first guess at the structure, which DFT may not use (15 atoms): 9 s on 4 vCPUs (AMD EPYC).", "r²SCAN+rVV10 single point (15 atoms, 16 k-points, spin-polarised): 30 s on 4 vCPUs (Intel Xeon).", "r²SCAN+rVV10 single point, 12 runs (light settings): from 7 s to 40 s (both of those: 15 atoms, 48 k-points, spin-polarised) on 16 vCPUs, summing to 3.2 min.", "r²SCAN+rVV10 relaxation, 6 runs (15 atoms): from 11 s (192 k-points, 4 steps) to 36 s (4×4×4 k-mesh, spin-polarised, 2 steps) on 16 vCPUs, summing to 2.1 min.", "r²SCAN+rVV10 single point, 19 runs (spin-polarised): from 14 s (30 atoms, 4 k-points, light settings) to 2.7 min (30 atoms, 32 k-points) on 4 vCPUs (Intel Xeon), summing to 20 min.", "r²SCAN+rVV10 single point, 2 runs (30 atoms, 96 k-points, spin-polarised): 76 s to 2.5 min each on 16 vCPUs (Intel Xeon).", "r²SCAN+rVV10 relaxation (30 atoms, 32 k-points, spin-polarised, 2 steps): 37 s on 16 vCPUs (Intel Xeon).", "r²SCAN+rVV10 single point with band energies, 2 runs (30 atoms, 32 k-points, spin-polarised): 73 s (bands at 45 k-points) and 2.2 min (bands at 54 k-points) on 16 vCPUs (Intel Xeon).", "Together these used 4.8 vCPU-hours."]}}